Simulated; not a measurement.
{"formula": "InAlS3", "space_group": "Cmc2_1", "property": "Seebeck coefficient against doping and temperature", "of": {"carriers": "holes"}, "method": {"name": "Boltzmann equation at a constant relaxation time, on HSE06's bands with spin–orbit coupling, as our own script fitted them to its levels and r²SCAN's", "program": "The DFT code and BoltzTraP2 26.3.1", "known_error": "In our only tests with gaps over 1 eV in r²SCAN, on three oxides and TiCoSb, whose gaps reach 2.2 eV, it fell short of all 14 measured coefficients, typically by a third. Our checks add no k-points between the lines that a note describes, so a value can occasionally be off by several times what they show, above all where many bands cross near an edge, as in a supercell."}, "notes": ["Each mass is that of one parabolic band with as many holes and the same conductivity or Seebeck coefficient.", "The values without an axis are for grains of all orientations side by side.", "While one sign of carrier conducts, the coefficient depends on how the relaxation time changes with energy, and not on its length. The second set of values has scattering in proportion to the density of states, which in doped crystals missed measurements by more, nearly always falling short, and sometimes had the wrong sign.", "Doping only moves the Fermi level in the static crystal's bands, which is crude at 10²¹ per cm³. Phonon drag and polarons are left out, and whether the crystal can be so doped or so heated isn't calculated.", "The remaining notes are on the crystal's structure and ground state.", "The gap in r²SCAN+rVV10 is typically 20 to 30% too narrow, by our tests."], "caution": "Some of these results are doubtful; see the notes after them.", "values": {"net_doping_per_cm3": [1e+18, 1e+19, 1e+20, 1e+21], "seebeck_coefficient_microvolt_per_K": {"300 K": [663, 465, 269, 96], "600 K": [755, 557, 360, 175], "900 K": [811, 613, 416, 225]}, "seebeck_coefficient_with_scattering_by_density_of_states_microvolt_per_K": {"300 K": [603, 405, 215, 56], "600 K": [698, 500, 303, 120], "900 K": [758, 560, 362, 175]}, "seebeck_coefficient_by_axis_microvolt_per_K": {"a": {"300 K": [668, 470, 274, 97], "600 K": [763, 565, 368, 185], "900 K": [819, 620, 423, 232]}, "b": {"300 K": [656, 458, 263, 93], "600 K": [749, 550, 353, 170], "900 K": [806, 608, 411, 221]}, "c": {"300 K": [675, 477, 282, 102], "600 K": [755, 557, 360, 170], "900 K": [809, 610, 412, 221]}}, "conductivity_over_relaxation_time_1e18_per_ohm_m_s": {"300 K": [0.023, 0.22, 2.2, 17], "600 K": [0.016, 0.16, 1.6, 14], "900 K": [0.013, 0.13, 1.2, 12]}, "conductivity_over_relaxation_time_by_axis_1e18_per_ohm_m_s": {"a": {"300 K": [0.023, 0.23, 2.3, 18], "600 K": [0.017, 0.17, 1.7, 15], "900 K": [0.014, 0.14, 1.4, 13]}, "b": {"300 K": [0.035, 0.35, 3.3, 25], "600 K": [0.023, 0.23, 2.3, 19], "900 K": [0.018, 0.18, 1.8, 16]}, "c": {"300 K": [0.0096, 0.096, 0.94, 8.0], "600 K": [0.0072, 0.072, 0.71, 6.2], "900 K": [0.0056, 0.056, 0.56, 5.1]}}, "fermi_level_below_the_valence_band_top_eV": {"300 K": [-0.14, -0.08, -0.01, 0.07], "600 K": [-0.34, -0.22, -0.1, 0.04], "900 K": [-0.56, -0.38, -0.2, -0.01]}, "conductivity_mass_in_electron_masses": {"300 K": [1.2, 1.3, 1.3, 1.7], "600 K": [1.8, 1.8, 1.8, 2.1], "900 K": [2.2, 2.2, 2.3, 2.4]}, "seebeck_mass_in_electron_masses": {"300 K": [3.7, 3.7, 3.7, 3.4], "600 K": [3.8, 3.8, 3.8, 3.9], "900 K": [3.9, 3.9, 3.9, 4.0]}, "highest_power_factor_over_relaxation_time_1e10_W_per_m_K2_s": {"300 K": 20, "600 K": 42, "900 K": 58}, "doping_at_that_power_factor_per_cm3": {"300 K": 3e+20, "600 K": 1e+21, "900 K": 1e+21}, "seebeck_coefficient_at_that_power_factor_microvolt_per_K": {"300 K": 171, "600 K": 175, "900 K": 225}, "gap_of_these_bands_eV": 3.0}, "structure": {"cell": {"a": 3.763, "b": 19.274, "c": 6.139}, "sites": [["In", "4a", 0, 0.1665, 0], ["Al", "4a", 0, 0.3857, 0.0603], ["S", "4a", 0, 0.065, 0.7016], ["S", "4a", 0, 0.2808, 0.2391], ["S", "4a", 0, 0.3949, 0.6996]], "relaxed_in": "r²SCAN+rVV10", "starting_structure": "a calculated one from the Alexandria database"}, "ground_state": {"method": "r²SCAN+rVV10", "program": "dft", "energy_above_hull_meV_per_atom": 3, "magnetic_order": "none"}, "notes_on_the_results": {"notes": ["The bands are r²SCAN's, corrected by a fit to HSE06's own levels at 44 k-points. Near the edges the fit misses a point that is left out of it by about 7 meV, on average.", "The bands have a gap of 3.00 eV, against a gap of 2.51 eV in r²SCAN with spin–orbit coupling.", "Within 0.3 eV of their top, the valence bands have maxima at a point near k = (0.15, 0.42, 0) (4 valleys), at the zone-boundary point k = (0, 0, 0.5) (one valley, 0.15 eV lower), at the zone-boundary point k = (0, 1, 0) (one valley, 0.15 eV lower), at Γ (one valley, shared by 2 bands, 0.18 eV lower) and further off at other points. Here k is in the reciprocal axes of the conventional cell. Valleys with a barrier of under 15 meV between them count as one. Where two bands cross, the interpolation can make the crossing look like a valley.", "The sums count the calculated bands' states within 1.2 eV of the band edges, with BoltzTraP2's limit on the Fermi function's argument (fd._FD_XMAX) set to 60. For the second set, our script finds the mean squared velocity at each energy in bins of 0.005 meV, on up to eight randomly shifted k-meshes.", "BoltzTraP2 interpolated the bands from 561 k-points that symmetry leaves distinct, and misses further points near the edges by about 2 meV. The crystal's lattice planes lie up to 9.6 Å apart, so each k-point near a band edge was put on a line of 16 across the zone, at right angles to those planes. As a check, the sums were repeated with lines of half as many, and with a Fourier series that is smoother from one line to the next, each time with other random shifts. That changes the given tables of Seebeck coefficients and conductivities by 1% or less, with a coefficient's size taken as at least 86 μV/K and at most 500.", "The highest power factor is sought among the dopings of 10¹⁷ to 10²¹ per cm³ that give the coefficient the carriers' own sign, and leave the Fermi level within 0.5 eV of the gap. At 600 and 900 K it is still rising at one of those limits."]}, "run_times": {"this_property": ["r²SCAN single point, 2 runs (10 atoms): 8 s (40 k-points) and 15 s (200 k-points) on 4 vCPUs (AMD EPYC).", "r²SCAN single point with band energies, 3 runs (10 atoms, 40 k-points): from 8 s (bands at 10 k-points) to 19 s (bands at 63 k-points) on 4 vCPUs (AMD EPYC), summing to 39 s.", "r²SCAN+SOC single point with band energies, 5 runs (10 atoms, 40 k-points): from 12 s (bands at 21 k-points) to 65 s (bands at 130 k-points) on 16 vCPUs (Intel Xeon), summing to 2.2 min.", "r²SCAN+SOC single point with band energies (10 atoms, 40 k-points, bands at 6 k-points): 34 s on 4 vCPUs (Intel Xeon).", "Gaussian-process model of a hybrid's correction to the bands, 3 runs: 1 to 2 s each on 4 vCPUs (AMD EPYC), summing to 4 s.", "HSE06+SOC single point with band energies, 2 runs (10 atoms, 36 k-points, light settings): 3.7 min (bands at 14 k-points) and 4.0 min (bands at 18 k-points) on 16 vCPUs (Intel Xeon).", "r²SCAN+SOC single point with band energies, 2 runs (10 atoms, 40 k-points, bands at 198 k-points): 47 to 86 s each on 16 vCPUs (Intel Xeon).", "BoltzTraP2, band interpolation and Boltzmann transport, 3 runs (10 atoms, 20 bands): from 43 s (391 irreducible k-points) to 49 s (561 irreducible k-points) on 4 vCPUs (AMD EPYC), summing to 2.4 min.", "BoltzTraP2, band interpolation and search for valleys (10 atoms, 20 bands, 171 irreducible k-points): 8 s on 4 vCPUs (AMD EPYC).", "Together these used 3.5 vCPU-hours."]}}